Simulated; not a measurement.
{"formula": "Ba4PbBr10", "space_group": "Immm", "property": "electric field gradients and quadrupole couplings", "method": {"name": "r²SCAN+rVV10", "program": "dft", "known_error": "In our tests on 74 crystals, 83 quadrupole couplings of various elements lay typically 10% from the measured ones, and within 25% four times in five, though small ones can be far off."}, "notes": ["The gradients are for atoms at rest. Vzz is the tensor's principal value of largest size. A coupling is the size of eQVzz/h, for the isotope's tabulated quadrupole moment Q (Stone, IAEA, INDC(NDS)-0833, 2021). A site's number counts its element's sites in the structure's order.", "Spin–orbit coupling is left out, which can move the gradients at and beside Pb. In our tests it moved some heavy elements' by next to nothing, and Bi's in Bi₂Se₃ by over half.", "We haven't compared a gradient at Pb with measurement, so the known error doesn't cover it.", "The remaining notes are on the crystal's structure and ground state.", "Without spin–orbit coupling, the gap in r²SCAN+rVV10 of a halide of Tl or Pb is typically about 10% too narrow.", "With spin–orbit coupling a gap in r²SCAN+rVV10 is usually too narrow, so it needn't be nearer the real one than the gap without."], "caution": "Some of these results are doubtful; see the notes after them.", "values": {"sites": {"Ba1": {"Vzz_1e21_V_per_m2": -0.56, "asymmetry": 0.78, "isotope": "137Ba", "quadrupole_coupling_size_MHz": 3.17, "highest_NQR_line_MHz": 1.74}, "Ba2": {"Vzz_1e21_V_per_m2": -0.97, "asymmetry": 0.63, "isotope": "137Ba", "quadrupole_coupling_size_MHz": 5.51, "highest_NQR_line_MHz": 2.93}, "Pb": {"Vzz_1e21_V_per_m2": 2.12, "asymmetry": 0.92}, "Br1": {"Vzz_1e21_V_per_m2": -6.27, "asymmetry": 0.86, "Vzz_axis": "along c", "isotope": "79Br", "quadrupole_coupling_size_MHz": 46.8, "highest_NQR_line_MHz": 26.2}, "Br2": {"Vzz_1e21_V_per_m2": 6.36, "asymmetry": 0.14, "Vzz_axis": "towards a neighbouring Pb", "isotope": "79Br", "quadrupole_coupling_size_MHz": 47.5, "highest_NQR_line_MHz": 23.8}, "Br3": {"Vzz_1e21_V_per_m2": -0.53, "asymmetry": 0.61, "Vzz_axis": "along b", "isotope": "79Br", "quadrupole_coupling_size_MHz": 3.96, "highest_NQR_line_MHz": 2.1}}}, "structure": {"cell": {"a": 5.379, "b": 7.602, "c": 26.76}, "sites": [["Ba", "4i", 0, 0, 0.1985], ["Ba", "4i", 0, 0, 0.4024], ["Pb", "2a", 0, 0, 0], ["Br", "4h", 0, 0.2639, 0.5], ["Br", "8l", 0, 0.2457, 0.096], ["Br", "8l", 0, 0.2483, 0.3008]], "relaxed_in": "r²SCAN+rVV10", "starting_structure": "a calculated one, made by putting other elements into a structure from the Materials Project or the Crystallography Open Database and relaxing it with the learned potential PET-OMat"}, "ground_state": {"method": "r²SCAN+rVV10", "program": "dft", "energy_above_hull_meV_per_atom": 32, "magnetic_order": "none"}, "notes_on_the_results": {"notes": ["By Löwdin's projections, Br1's p orbital along the axis of Vzz holds 1.85 electrons, and the two across it 1.80 each on average; Br2's p orbital along the axis of Vzz holds 1.78 electrons, and the two across it 1.83 each on average; Br3's p orbital along the axis of Vzz holds 1.82 electrons, and the two across it 1.82 each on average. These counts move charge from anions to cations, so they compare only between sites with like neighbours, and to about 0.03 electron. In our tests an imbalance of under 0.2 electron followed the gradient poorly.", "Where the asymmetry is near 1, Vzz's sign and axis say little."]}, "run_times": {"this_property": ["r²SCAN+rVV10 single point with electric field gradients (15 atoms, 80 k-points): 10 s on 16 vCPUs (AMD EPYC).", "r²SCAN+rVV10 single point (15 atoms, 80 k-points): 17 s on 16 vCPUs (Intel Xeon).", "Together these used 7.2 vCPU-minutes."]}}